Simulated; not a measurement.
{"formula": "SmZrF7", "space_group": "P2_1", "property": "lattice thermal conductivity", "of": {"temperature_K": 300}, "method": {"name": "the phonons' Boltzmann equation with three-phonon, four-phonon and isotope scattering, and wave-like tunnelling between branches, on forces from r²SCAN", "program": "Our DFT code, phono3py 4.13 and FourPhonon 1.3, with our own scripts for the force constants", "known_error": "In our test of r²SCAN near 300 K on 7 crystals with such strongly damped phonons, it was typically a factor of 1.4 from the measured value, and mostly too low."}, "notes": ["The conductivity is a mean over directions, for the perfect lattice as it is at 0 K, whether or not that survives to this temperature.", "The force constants were fitted to the forces in 142 randomly displaced supercells, with Born charges found by perturbation theory in our DFT code with r²SCAN.", "The strongest bonds set the cubic forces' share, which says little of a loosely held atom.", "The carriers' medians are weighted by the heat that each mode carries, and that of the free path needn't be the product of the other two. These medians follow whichever modes still carry the heat, so more scattering can raise them.", "Branches are counted from the lowest at each wavevector.", "The phonons' mesh has 315 wavevectors, and a listed mode's share of the heat is that of all its equivalent wavevectors together. The modes nearest Γ also stand for the longer waves that the mesh misses, so their shares, and those of the lowest frequencies, depend on the mesh. The four-phonon rates are sampled at random, so the lifetime and share of a mode that is scattered mostly that way can be far off.", "Tunnelling between branches is in the conductivity, and is left out of the shares of the heat and of the medians.", "The 4f levels of Sm, which scatter phonons and hold heat in a real crystal, are left out.", "An element's sites are numbered in the order in which the structure lists them.", "Wavevectors q are in the reciprocal axes of the conventional cell.", "Our tests of these vibrations against measurement had no crystal with a partly filled 4f shell in the core.", "The remaining notes are on the crystal's structure and ground state.", "Sm is calculated as trivalent, with its 4f electrons held in the core, so their moment and levels are left out. Its PAW file is pslibrary's, regenerated with an added f projector that was set by agreement with VASP.", "Sm's empty 4f level may really lie below the conduction band, and narrow the gap.", "The gap in r²SCAN is usually too narrow, unless a real 4f level lies inside it."], "caution": "Some of these results are doubtful; see the notes after them.", "structure": {"cell": {"a": 6.164, "b": 5.81, "c": 8.331, "beta": 102.7}, "sites": [["Sm", "2a", 0.155, 0, 0.1873], ["Zr", "2a", 0.3128, 0.9908, 0.7249], ["F", "2a", 0.0666, 0.2231, 0.711], ["F", "2a", 0.0526, 0.3098, 0.0247], ["F", "2a", 0.1014, 0.7215, 0.7088], ["F", "2a", 0.2637, -0.0015, 0.4786], ["F", "2a", 0.3579, 0.9856, 0.9715], ["F", "2a", 0.4484, 0.2519, 0.2676], ["F", "2a", 0.4418, 0.728, 0.2551]], "relaxed_in": "r²SCAN", "starting_structure": "a measured one from the Crystallography Open Database"}, "values": {"conductivity_W_per_m_K": 1.0, "conductivity_by_axis_W_per_m_K": {"a": 0.99, "b": 1.1, "c": 0.89}, "principal_conductivities_W_per_m_K": [0.87, 0.99, 1.1], "isotopically_pure_conductivity_W_per_m_K": 1.0, "conductivity_in_100_nm_grains_W_per_m_K": 0.98, "conductivity_by_axis_within_one_100_nm_grain_W_per_m_K": {"a": 0.97, "b": 1.1, "c": 0.87}, "frequency_below_which_heat_is_carried_in_100_nm_grains_cm-1": {"50%": 61, "90%": 211}, "percent_of_heat_by_the_lowest_three_branches_in_100_nm_grains": 45, "lattice_thermal_diffusivity_mm2_per_s": 0.45, "isochoric_heat_capacity_MJ_per_m3_K": 2.2, "heat_carriers": {"median_free_path_nm": 1.8, "median_speed_km_per_s": 2.0, "median_lifetime_ps": 0.86, "percent_of_heat_capacity_that_carries_half_the_heat": 2.6}, "frequency_below_which_heat_is_carried_cm-1": {"50%": 60, "90%": 207}, "percent_of_heat_by_frequency_cm-1": {"0 to 50": 40, "50 to 100": 35, "100 to 150": 9, "150 to 200": 5, "200 to 250": 5, "250 to 300": 2, "over 300": 3}, "percent_of_heat_by_branch": {"1": 26, "2": 14, "3": 7, "4": 8, "5": 9, "6": 4, "7 to 54": 32}, "modes_that_carry_the_most_heat": [{"branch": 2, "at": "q = (0, 1/9, 1/5)", "equivalent_wavevectors": 4, "frequency_cm-1": 33, "speed_km_per_s": 4.0, "lifetime_ps": 3.3, "percent_of_heat": 3.2}, {"branch": 2, "at": "q = (0, 0, 1/5)", "equivalent_wavevectors": 2, "frequency_cm-1": 18, "speed_km_per_s": 2.0, "lifetime_ps": 13, "percent_of_heat": 2.1}, {"branch": 1, "at": "q = (1/7, 1/9, 0)", "equivalent_wavevectors": 4, "frequency_cm-1": 17, "speed_km_per_s": 3.6, "lifetime_ps": 2.4, "percent_of_heat": 1.9}, {"branch": 1, "at": "q = (0, 1/9, 0)", "equivalent_wavevectors": 2, "frequency_cm-1": 15, "speed_km_per_s": 2.4, "lifetime_ps": 10, "percent_of_heat": 1.7}, {"branch": 5, "at": "q = (0, 1/9, 1/5)", "equivalent_wavevectors": 4, "frequency_cm-1": 47, "speed_km_per_s": 3.8, "lifetime_ps": 1.9, "percent_of_heat": 1.6}, {"branch": 1, "at": "q = (1/7, 1/9, 1/5)", "equivalent_wavevectors": 4, "frequency_cm-1": 28, "speed_km_per_s": 2.9, "lifetime_ps": 2.9, "percent_of_heat": 1.2}, {"branch": 1, "at": "q = (0, 1/9, 1/5)", "equivalent_wavevectors": 4, "frequency_cm-1": 27, "speed_km_per_s": 3.5, "lifetime_ps": 1.5, "percent_of_heat": 1.2}, {"branch": 1, "at": "q = (3/7, 1/3, 0)", "equivalent_wavevectors": 4, "frequency_cm-1": 42, "speed_km_per_s": 3.6, "lifetime_ps": 2.1, "percent_of_heat": 1.1}], "heat_capacity_weighted_anharmonic_linewidth_percent_of_frequency": 7.9, "that_linewidth_without_four_phonon_scattering_percent": 5.0, "cubic_forces_at_classical_thermal_displacements_percent_of_harmonic": 19, "four_phonon_percent_of_heat_carrying_phonons_scattering": 36, "tunnelling_percent_of_conductivity": 52}, "ground_state": {"method": "r²SCAN", "program": "our DFT code", "energy_above_hull_meV_per_atom": 27, "magnetic_order_without_4f_moments": "none"}, "notes_on_the_results": {"notes": ["The direction of the lowest principal value lies 10° from the normal to a and b.", "The conductivity would be 44% higher without four-phonon scattering, and 1% lower in the relaxation-time approximation.", "Our own correction for the longest sound waves, which phono3py's mesh samples poorly, gives 4% of the conductivity.", "The grains' walls are taken to scatter every phonon. The conductivity in grains includes 0.52 W/(m K) of tunnelling, which was calculated again with the walls' scattering added to the modes' widths. The values by axis within one grain include tunnelling.", "Tunnelling isn't calculated again for the mean values without four-phonon scattering and with one isotope of each element, but is held at 0.52 W/(m K).", "By the fitted force constants, the lowest optical mode at Γ is 32 cm⁻¹, with 98% of its kinetic energy on F (25% on F1 and 24% on F3); and the lowest mode of the waves that double the cell, at q = (0, 0, 1/2), is 25 cm⁻¹, with 82% of its kinetic energy on F (25% on F1 and 24% on F7). Under 40 cm⁻¹ the fit can be off by tens of cm⁻¹, and can hide a weak instability. A mode can be low because its atoms are heavy, so these shares needn't show which atom is held most loosely.", "At 300 K its phonons are strongly damped. Heat then also shifts their frequencies, which is left out, and can change the value by a third or more.", "A separate calculation of its harmonic spectrum, by frozen waves, found no imaginary mode at its own wavevectors.", "The remaining notes are on the crystal's structure and ground state.", "Another structure of this formula, one from the Materials Project in space group P2_1/c, lies 5 meV per atom below the crystal."]}, "run_times": {"this_property": ["Drawing of randomly displaced supercells: 2 s on 4 vCPUs (AMD EPYC).", "Our DFT code, r²SCAN single point, 130 runs: from 8 s (90 atoms, 2 k-points) to 24 s (90 atoms, 6 k-points) on 16 vCPUs (AMD EPYC), summing to 28 min.", "Our DFT code, r²SCAN single point, 16 runs (54 atoms, 4 k-points): 17 to 23 s each on 4 vCPUs (AMD EPYC), summing to 5.5 min.", "Our DFT code, r²SCAN DFPT permittivity and Born charges with their ground state (18 atoms, 36 k-points): 92 s on 16 vCPUs (AMD EPYC).", "phono3py and FourPhonon, phonon Boltzmann transport with three-phonon scattering and randomly sampled four-phonon processes, after a fit of force constants to given forces (18 atoms, 315 three-phonon q-points): 13 min on 16 vCPUs (AMD EPYC).", "Together these used 12 vCPU-hours."]}}